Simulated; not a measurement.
{"formula": "PuOs2", "space_group": "Fd-3m", "property": "orbital make-up of the electronic states", "method": {"name": "r²SCAN, with Löwdin's projections of the states", "program": "our DFT code", "known_error": "In our tests on 61 crystals, our DFT code and VASP agreed within 0.05 eV on a centre and 1 point on a share nine times in ten, but another choice of orbitals often changes a share by 10 to 60% of itself, and typically moves a centre by 0.1 eV, or by 0.3 for an early metal's d and 0.7 for a metal's p."}, "notes": ["Our DFT code projects the states on free atoms' orbitals, made orthogonal by Löwdin's method, and our own script averages over energy, so counts and shares are approximate.", "A shell's centre is the mean energy of the middle 80% of its filled states, over all its element's atoms, and its marks are the means around their 10% and 90% points. Its count includes its share of the bonds, so a formally empty shell has one too.", "Energies are from the Fermi level, and states are counted down to −12 eV, or −17 for Pu 6d. A shell may have gaps between its marks, so its centre is a mean and needn't be a level. Weight in a distant band can pull a mark far out, and the centre too.", "In reality the 5f states of Pu are much changed by spin–orbit coupling and by correlation, which are left out, so their figures are only a rough guide.", "Densities of states are of both spins, and are converged to about 5%, except beside narrow peaks and in dips. Those at the Fermi level are averaged over about 0.1 eV, so beside a steep edge they take in its tail.", "The rest of the states lies in shells that aren't named, such as most elements' outer s, or in no orbital, as between the atoms. Most metals' empty p shells aren't projected on, so their neighbours' counts and shares take in part of that weight.", "The d shell of Pu is wide enough to take in part of the neighbours' states, so its weight in the filled states and at the Fermi level can be too high.", "These states are calculated without spin–orbit coupling, which would split Os 5d.", "The remaining notes are on the crystal's structure and ground state.", "A real form can lie above another if it is made at high pressure or temperature. DFT can also misrank two forms, as r²SCAN puts rutile above anatase, and hcp Co above bcc.", "A partly filled 5f shell has several states in r²SCAN, and a calculation can end in one that is up to 0.1 eV per atom above the lowest, with another gap and another ranking of the magnetic orders. In our tests, r²SCAN's volumes for metals with moments on plutonium ran from 6% too small to 10% too large.", "The ground state's moments on plutonium are the spins alone, without the orbital moments that spin–orbit coupling brings. The real moments on plutonium, and their order, may be quite different, and in many such metals they vanish.", "DFT can miss strong correlation in the 5f bands of plutonium, so the real states at the Fermi level may be quite different.", "r²SCAN can give a metal moments that are too large, or that the real one lacks, and can choose the wrong order."], "caution": "The crystal's structure or ground state is in some doubt; see the notes after the results.", "structure": {"origin_choice": 2, "cell": {"a": 7.564}, "sites": [["Pu", "8a", 0.125, 0.125, 0.125], ["Os", "16d", 0.5, 0.5, 0.5]], "relaxed_in": "r²SCAN", "starting_structure": "a measured one from the Crystallography Open Database"}, "values": {"filled_shells": {"Pu 6d": {"electrons_per_atom": 2.6, "centre_eV": -3.21, "lower_mark_eV": -5.8, "upper_mark_eV": -1.0}, "Pu 5f": {"electrons_per_atom": 5.3, "centre_eV": -1.27, "lower_mark_eV": -2.5, "upper_mark_eV": -0.3}, "Os 5d": {"electrons_per_atom": 6.8, "centre_eV": -3.08, "lower_mark_eV": -5.4, "upper_mark_eV": -0.8}}, "states_at_the_fermi_level_per_eV_per_atom": 1.88, "mean_states_per_eV_per_atom_in_ranges_from_the_fermi_level": {"−1.5 to 0 eV": 1.58, "−0.3 to 0 eV": 0.95, "0 to 0.3 eV": 1.95, "0 to 1.5 eV": 1.3}, "shares_at_the_fermi_level_percent": {"Pu 5f": 62, "Os 5d": 32, "Pu 6d": 4, "the rest": 2}, "states_at_the_fermi_level_per_eV_per_atom_of_its_element": {"Pu 6d": 0.22, "Pu 5f": 3.5, "Os 5d": 0.9}}, "ground_state": {"method": "r²SCAN", "program": "our DFT code", "energy_above_hull_meV_per_atom": 44, "magnetic_order": "ferrimagnetic"}, "repeats": [{"of": "the analysis of the shells", "report": ["Our own script projected VASP's r²SCAN states of our DFT code's structure on free atoms' orbitals, made orthogonal by Löwdin's method, so counts and shares are approximate.", "Filled states per atom, of the shells that this analysis covers, with their centre, and in brackets their mean energies around the 10% and the 90% mark: Pu 6d, 2.6 electrons at −3.18 eV (−5.81 to −0.95); Pu 5f, 5.2 electrons at −1.30 eV (−2.52 to −0.35); Os 5d, 6.8 electrons at −3.09 eV (−5.38 to −0.83).", "Energies are from the Fermi level, and states are counted down to −12 eV, or −17 for Pu 6d. A shell may have gaps between its marks, and a little weight in a distant band can pull either one far out. The d shell of Pu is wide enough to take in part of its neighbours' states, so its count can be too high.", "In reality the 5f states of Pu are much changed by spin–orbit coupling and by correlation, which are left out, so their figures are only a rough guide."]}, {"of": "the analysis of the Fermi level", "report": ["Our own script projected VASP's r²SCAN states of our DFT code's structure on free atoms' orbitals, made orthogonal by Löwdin's method, so counts and shares are approximate.", "States at the Fermi level, per eV and per atom of each element: Pu 6d 0.238, Pu 5f 3.187 and Os 5d 0.970. So the states there are 4% Pu 6d, 58% Pu 5f, 35% Os 5d and 2% in other orbitals. The d shell of Pu is wide enough to take in part of its neighbours' states, so its share can be too high.", "All the states, of both spins, per eV and atom: 1.831 at the Fermi level. Below it they average 0.926 over 0.3 eV and 1.542 over 1.5 eV, and above it 1.940 and 1.318.", "Within 1.5 eV of the Fermi level, and averaged over about 0.1 eV, that density is highest (2.42) at −1.00 eV, and stays above half of that from −2.03 to −0.68 eV, which reaches beyond those 1.5 eV. It is lowest (0.70) at the upper end of that range.", "In reality the 5f states of Pu are much changed by spin–orbit coupling and by correlation, which are left out, so their figures are only a rough guide."]}], "notes_on_the_results": {"notes": ["Within 1.5 eV of the Fermi level the density of states, per eV and atom and averaged over about 0.1 eV, is highest (2.46) at −0.95 eV. It stays above half of that from −2.03 to −0.63 eV, which reaches beyond those 1.5 eV. Within 1.5 eV of the Fermi level it is lowest (0.69) at +1.20 eV.", "The remaining notes are on the crystal's structure and ground state.", "The crystal lies 44 meV per atom above another structure of this formula, in space group P6_3/mmc.", "Spin–orbit coupling takes the ground state's density of states at the Fermi level from 1.88 to 1.48 per eV per atom. So large a change may come from a sharp peak, and is then unreliable."]}, "run_times": {"this_property": ["Our DFT code, r²SCAN single point with density of states (6 atoms, 8×8×8 k-mesh, 15×15×15 k-mesh for the density of states, spin-polarised): 42 s on 4 vCPUs (AMD EPYC)."]}}